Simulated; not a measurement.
{"formula": "CaCuN", "space_group": "P4_2/mmc", "property": "point defect", "of": {"defect": "Co on Cu's site"}, "method": {"name": "DD-RSH-CAM supercell at one k-point, with the atoms held where r²SCAN left them after a search in PBEsol, and corrected for its size", "program": "VASP 6.6.1, with our DFT code for the band gap and the permittivities, and pydefect 0.10.1 for the correction", "known_error": "Only four levels of V to Ni in semiconductors were checked, which were 0.5 eV from measured ones on average and up to 1.2."}, "notes": ["Those differ slightly, which adds to the error of any difference between the runs, and can by itself fail a check.", "Charges from +4 to −2 were calculated, in a supercell of 48 atoms whose images lie 10.0 Å apart. There, at one mean-value k-point, away from Γ, VASP relaxed 33 defect structures with PBEsol, and then, with r²SCAN, the best at each charge that the defect held. A relaxation stops, often at its first step in the second functional, once it is predicted to gain under 4 meV more in the first or 8 meV in the second, and that gain is counted. One that runs out of steps may have up to 50 meV left. The size correction (after Kumagai and Oba) uses a static permittivity of 12.2 to 17.6 by axis, from our DFT code's perturbation theory with r²SCAN. That functional gives this crystal a direct gap of only 0.51 eV, so the permittivity is a rough one, from a coarse k-mesh that avoids the points of high symmetry.", "VASP then ran DD-RSH-CAM on five of the defect's structures and on the perfect cell, with the atoms held. Those are the states that were stable in r²SCAN or might become so, with any other spin that lay lowest in PBEsol but that neither of the two could hold, and the hybrid hasn't tested any other charge. The valence-band top is the perfect cell's highest level, moved by r²SCAN's step from its k-point to the true top, and the gap of 1.9 eV is DD-RSH-CAM's by our DFT code. DD-RSH-CAM's share of exact exchange falls from 100% at short range to 10% at long range, which is the inverse of the crystal's electronic permittivity, and is half way between at 0.4 Å. In our tests DD-RSH-CAM gives Cu₂O its measured gap, but makes those of CuCl, CuBr and CuI 0.5 to 0.8 eV too wide.", "Only the nearest neighbours are listed, so longer bonds may be left out."], "caution": "Some of these results are doubtful; see the notes after them.", "values": {"host_band_gap_eV": 1.89, "stable_charges": [1, 0], "further_charges_may_be_stable": true, "transition_levels": [{"charges": "+1/0", "above_valence_band_eV": 1.26, "below_conduction_band_eV": 0.63}]}, "structure": {"cell": {"a": 3.667, "c": 6.755}, "sites": [["Ca", "2e", 0, 0, 0.25], ["Cu", "2b", 0.5, 0.5, 0], ["N", "2c", 0, 0.5, 0]], "relaxed_in": "r²SCAN", "starting_structure": "a calculated one from the Alexandria database"}, "ground_state": {"method": "r²SCAN", "program": "our DFT code", "energy_above_hull_meV_per_atom": 0, "magnetic_order": "none"}, "notes_on_the_results": {"notes": ["As the Fermi level rises through the gap, the defect's charge goes from +1 to 0. (+1/0) lies 1.26 eV above the valence-band top and 0.63 eV below the conduction-band bottom. No negative state was found to be stable in the gap.", "Counting from the valence-band top, the study from r²SCAN's energies, in HSE06's gap of 1.4 eV, has (+1/0) at 0.55 eV. That puts (+1/0) 0.83 eV below HSE06's conduction-band bottom.", "At a charge of +1, with three unpaired electrons and 89% of the atoms' spin on one Co, it has 2 N at 1.78 Å, where Cu had 2 N at 1.83 Å. At a charge of 0, with two unpaired electrons and 93% of the atoms' spin on one Co, it has 2 N at 1.80 Å, where Cu had 2 N at 1.83 Å.", "In DD-RSH-CAM some of the charge is in a band at a charge of −1, so that state is left out.", "At a charge of 0, DD-RSH-CAM leaves a force of 0.8 eV/Å, net of any in the perfect cell, on an atom, so that state might gain up to some tenths of an eV by relaxing.", "Where Co has a partly filled d or f shell, its levels are less sure, since its structures and spins come from semilocal functionals, and a hybrid too can misplace such a shell. At a charge of +2 a state with four unpaired electrons lay lowest in PBEsol, but had some of its charge in a band. So the one that was kept, with no unpaired electrons, may be an excited state, and that charge more stable than it seems.", "These further numbers aren't settled. Another state at a charge of +2 isn't counted, since a carrier is held only weakly or loosely, and a distortion that wasn't calculated might trap it. If it is counted, then by DD-RSH-CAM's own states, at +2, +1, 0 and −1, the uncounted state at a charge of +2 misses being stable by 0.11 eV. The energy of so spread a hole depends on the cell. At its one k-point, the perfect crystal's highest filled level lies 0.28 eV below the valence-band top, and the hole gains up to 0.20 eV by exchange with itself.", "The remaining notes are on the crystal's structure and ground state.", "In r²SCAN, a gap as narrow as this crystal's is often half the real one, or less."]}, "run_times": {"this_property": ["Our DFT code, r²SCAN DFPT permittivity and Born charges with their ground state (6 atoms, 392 k-points, 1,280-point k-mesh for the density and further k-points of its own for the field's response): 42 s on 4 vCPUs (AMD EPYC 9R45).", "Our DFT code, RPA@r²SCAN dielectric matrix at one q-point with its ground state (6 atoms, 8 k-points, 815 empty bands, 150 eV screening cutoff): 17 s on 4 vCPUs (Intel Xeon).", "Our DFT code, DD-RSH-CAM single point (6 atoms, 216 k-points): 42 s on 16 vCPUs (Intel Xeon).", "Our DFT code, DD-RSH-CAM's screened stand-in single point with band energies (6 atoms, 216 k-points, bands at 2 k-points): 86 s on 16 vCPUs (Intel Xeon).", "Our DFT code, r²SCAN single point (6 atoms, 100 k-points): 5 s on 4 vCPUs (Intel Xeon).", "Our DFT code, HSE06 single point with band energies (6 atoms, 216 k-points, bands at 2 k-points): 54 s on 16 vCPUs (Intel Xeon).", "Our DFT code, r²SCAN single point with band energies (6 atoms, 216 k-points, bands at 4 k-points): 5 s on 4 vCPUs (Intel Xeon).", "Our DFT code, r²SCAN DFPT permittivity and Born charges with their ground state (6 atoms, 108 k-points): 2.1 min on 4 vCPUs (Intel Xeon).", "Our DFT code, r²SCAN DFPT Γ-point phonons with their ground state (6 atoms, 108 k-points): 4.4 min on 4 vCPUs (Intel Xeon).", "pydefect, finite-size charge corrections, 37 runs: 1 to 4 s each on 4 vCPUs, summing to 83 s.", "Its runs, timed or not, include those on the perfect crystal, and the semilocal search for the defect's structures."]}}